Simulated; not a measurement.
{"formula": "Ti5Al2C3", "space_group": "R-3m", "property": "Bader charges", "method": {"name": "r²SCAN, with Bader's analysis of the density", "program": "our DFT code", "known_error": "In our tests on over 100 crystals, our DFT code's and VASP's mean charges of an element differed by 0.01 e in the median, and by about 0.3 e at most, in perchlorates, where our DFT code's match a calculation with all the electrons."}, "notes": ["Sites are numbered by element in the order of the structure's list, and are given only where an element's atoms differ by 0.05 e or more.", "A Bader charge is not an oxidation state: in a salt it's usually smaller, and in an alloy it also counts how the atoms share the space.", "Our own script averages the atoms' charges, and gives any maximum of the density on a bond between two like atoms of a non-metal or metalloid to those atoms.", "Electrons between the atoms, as in an electride, count as an atom's unless the density has a maximum there."], "values": {"mean_charges_e": {"Ti": 1.52, "Al": -0.82, "C": -1.99}, "charges_of_unlike_sites_e": {"Ti1": 1.75, "Ti2": 1.45, "Ti3": 1.48, "C1": -2.07, "C2": -1.95}, "mean_basin_volumes_Å3": {"Ti": 9.6, "Al": 22.6, "C": 12.8}}, "structure": {"cell": {"a": 3.064, "c": 48.531}, "sites": [["Ti", "3a", 0, 0, 0], ["Ti", "6c", 0, 0, 0.1903], ["Ti", "6c", 0, 0, 0.2845], ["Al", "6c", 0, 0, 0.0961], ["C", "3b", 0, 0, 0.5], ["C", "6c", 0, 0, 0.36]], "relaxed_in": "r²SCAN", "starting_structure": "a calculated one from the Materials Project"}, "ground_state": {"method": "r²SCAN", "program": "our DFT code", "energy_above_hull_meV_per_atom": 0, "magnetic_order": "none"}, "run_times": {"this_property": ["Our DFT code, r²SCAN single point with Bader charges (10 atoms, 676 k-points): 24 s on 4 vCPUs (Intel Xeon)."]}}